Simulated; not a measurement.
{"formula": "Ba3Sr3As4P2", "space_group": "P-62m", "property": "Raman spectrum", "method": {"name": "harmonic modes at Γ, from force constants by displacements in r²SCAN+rVV10, and Born charges and Raman tensors by perturbation theory in r²SCAN, with Placzek's formula for a powder's areas at 532 nm and 300 K, off resonance", "program": "The DFT code, with our own scripts for the modes, their symmetries and their areas", "known_error": "In our tests on 40 insulators, half of 110 measured Raman lines were met within 1.4%, and nine in ten within 7%; the line of largest area was the one that is measured strongest in 8 of 10 crystals (whose spectra we took from memory), and no efficiency was set against a measured one."}, "notes": ["Strongest means of largest area. Widths aren't calculated, and a narrow line may stand taller.", "Only a few kinds of bond are examined in naming a mode's motion, so it may also stretch others.", "Polar modes are given at their transverse frequencies, with only the Raman area that is scattered within about 15 cm⁻¹ of those. Their longitudinal and oblique waves scatter at other frequencies, and are left out of the lines, the total and the shares.", "Stability away from Γ wasn't calculated."], "caution": "Some of these results are doubtful; see the notes after them.", "values": {"lines_allowed_by_symmetry": 15, "strongest_line_cm-1": 241, "strongest_line_percent_of_area": 41, "strongest_line_efficiency_1e-9_per_cm_per_sr": 2000, "total_efficiency_1e-9_per_cm_per_sr": 4900, "lines": [{"frequency_cm-1": 77, "symmetry": "E″", "area_percent_of_strongest": 4, "kinetic_energy_and_motion": "Ba 69%, As 24%"}, {"frequency_cm-1": 88, "symmetry": "E″", "area_percent_of_strongest": 56, "kinetic_energy_and_motion": "As 58%, Sr 35%; turns As₂ groups"}, {"frequency_cm-1": 90, "symmetry": "E′", "area_percent_of_strongest": 3, "kinetic_energy_and_motion": "Ba 72%, As 17%"}, {"frequency_cm-1": 92, "symmetry": "A1′", "area_percent_of_strongest": 30, "kinetic_energy_and_motion": "Ba 73%, Sr 26%"}, {"frequency_cm-1": 97, "symmetry": "E′", "area_percent_of_strongest": 7, "kinetic_energy_and_motion": "Sr 52%, Ba 41%"}, {"frequency_cm-1": 107, "symmetry": "E′", "area_percent_of_strongest": "<1", "kinetic_energy_and_motion": "Sr 40%, As 30%, Ba 29%"}, {"frequency_cm-1": 107, "symmetry": "E″", "area_percent_of_strongest": 18, "kinetic_energy_and_motion": "As 61%, Sr 21%, Ba 17%; turns As₂ groups"}, {"frequency_cm-1": 120, "symmetry": "E″", "area_percent_of_strongest": "<1", "kinetic_energy_and_motion": "As 57%, Sr 37%; turns As₂ groups"}, {"frequency_cm-1": 136, "symmetry": "A1′", "area_percent_of_strongest": 7, "kinetic_energy_and_motion": "Sr 73%, Ba 27%"}, {"frequency_cm-1": 141, "symmetry": "E′", "area_percent_of_strongest": "<1", "kinetic_energy_and_motion": "As 67%, Sr 25%; shifts As₂ groups"}, {"frequency_cm-1": 151, "symmetry": "E′", "area_percent_of_strongest": 3, "kinetic_energy_and_motion": "As 50%, Sr 49%"}, {"frequency_cm-1": 186, "symmetry": "E″", "area_percent_of_strongest": 3, "kinetic_energy_and_motion": "P 98%; turns P₂ groups"}, {"frequency_cm-1": 199, "symmetry": "E′", "area_percent_of_strongest": 2, "kinetic_energy_and_motion": "P 88%; shifts P₂ groups"}, {"frequency_cm-1": 241, "symmetry": "A1′", "area_percent_of_strongest": 100, "kinetic_energy_and_motion": "As 99%; stretches As–As"}, {"frequency_cm-1": 362, "symmetry": "A1′", "area_percent_of_strongest": 8, "kinetic_energy_and_motion": "P 100%; stretches P–P"}], "optical_modes_by_where_symmetry_allows_them": {"Raman": "4A1′ + 5E″", "infrared": "3A2″", "Raman and infrared": "6E′", "neither Raman nor infrared": "A1″ + 3A2′"}, "mean_electronic_permittivity": 7.12}, "structure": {"cell": {"a": 8.37, "c": 6.387}, "sites": [["Ba", "3f", 0.3568, 0, 0], ["Sr", "3g", 0.6979, 0, 0.5], ["As", "4h", "1/3", "2/3", 0.3048], ["P", "2e", 0, 0, 0.1809]], "relaxed_in": "r²SCAN+rVV10", "starting_structure": "a calculated one from the Open Quantum Materials Database"}, "ground_state": {"method": "r²SCAN+rVV10", "program": "dft", "energy_above_hull_meV_per_atom": 19, "magnetic_order": "none"}, "notes_on_the_results": {"notes": ["In the vibration at 241 cm⁻¹, with the largest move of an atom taken as 0.1 Å, the first-order changes of length include +0.20 Å for As–As (2.49 Å long), +0.04 Å for Sr–As (3.18 Å long) and −0.06 Å for Ba–As (3.33 Å long).", "With a least direct gap of only 0.90 eV in r²SCAN+rVV10, the Raman strengths are rough, and in our test a gap of 1.2 eV gave ZnO the wrong strongest line. They grow fast as a gap narrows, so any error in the gap shows in them, and a laser of 2.33 eV that is near the real gap, or above it, gives other strengths, by resonance.", "The remaining notes are on the crystal's structure and ground state.", "At its size, the gap in r²SCAN+rVV10 is typically 20 to 40% too narrow, by our tests, and can be under half the real one."]}, "run_times": {"this_property": ["r²SCAN+rVV10 finite-difference Γ-point phonons with their ground state (12 atoms, 80 k-points): 61 s on 16 vCPUs (AMD EPYC).", "r²SCAN DFPT permittivity and Born charges with their ground state (12 atoms, 80 k-points, 252-point k-mesh for the density and further k-points of its own for the field's response): 62 s on 16 vCPUs (AMD EPYC).", "r²SCAN DFPT Raman tensors and χ⁽²⁾ with their ground state (12 atoms, 36 k-points, 441-point k-mesh for the density and further k-points of its own for the field's response): 15 min on 16 vCPUs (Intel Xeon).", "Together these used 4.6 vCPU-hours."]}}